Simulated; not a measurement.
{"formula": "Cs5Au2Po", "space_group": "I4/mcm", "property": "Mössbauer parameters", "of": {"nucleus": "197Au"}, "method": {"name": "r²SCAN", "program": "dft", "known_error": "Those of linear gold(I) were 11 to 38% too small, and those of square-planar gold(III) up to 1.9 mm/s off, most of all where the measured one is near zero."}, "notes": ["Spin–orbit coupling is left out, which can move the gradients at and beside Au and Po. In our tests it moved some heavy elements' by next to nothing, and Bi's in Bi₂Se₃ by over half.", "The line was fitted to shifts from −1.47 to +2.45 mm/s, so one outside that range may be further off.", "The remaining notes are on the crystal's structure and ground state.", "Nearly all the compounds of Po from which the hull is built are copies of like elements' compounds, so a missing competing phase is likelier than usual."], "structure": {"cell": {"a": 9.539, "c": 17.438}, "sites": [["Cs", "4c", 0, 0, 0], ["Cs", "16l", 0.1798, 0.6798, 0.1387], ["Au", "8h", 0.3931, 0.8931, 0], ["Po", "4a", 0, 0, 0.25]], "relaxed_in": "r²SCAN", "starting_structure": "a guess, made by putting other elements into another crystal's structure, with its cell estimated from like compounds, by learned potentials and a fit to DFT's volumes"}, "values": {"sites": {"Au": {"isomer_shift_mm_per_s": null, "quadrupole_splitting_mm_per_s": -1.41, "Vzz_1e21_V_per_m2": -12.3, "asymmetry": 0.7, "Vzz_axis": "at right angles to c (towards a neighbouring Au)"}}}, "ground_state": {"method": "r²SCAN", "program": "dft", "energy_above_hull_meV_per_atom": 4, "magnetic_order": "none"}, "notes_on_the_results": {"notes": ["The parameters are for atoms at rest. Velocities are for the γ ray of 77.3 keV. The splitting has the sign of eQVzz, for the ground level's tabulated quadrupole moment Q of +547 mb (Stone, IAEA, INDC(NDS)-0833, 2021).", "At Au the isomer shift comes out as +7.20 mm/s.", "By Löwdin's projections in the DFT code, Au's d orbitals hold 9.80 electrons, and dxy + dx²−y² − (dxz + dyz)/2 − dz² is +0.01, with z along the axis of Vzz. These counts move charge from anions to cations, so they compare only between sites with like neighbours, and to about 0.03 electron. A positive imbalance makes Vzz more positive, but uneven p orbitals, which aren't counted, often outweigh it.", "The isomer shift is against a source in Pt, from the density at the nucleus by a straight line that is fitted to the measured shifts of 12 sites. It misses those by nearly a fifth of their range, so the shift isn't given as a value."]}, "run_times": {"this_property": ["r²SCAN single point with electric field gradients (16 atoms, 245 k-points): 1.8 min on 4 vCPUs (Intel Xeon).", "r²SCAN single point with electric field gradients on a coarser k-mesh as a check (16 atoms, 147 k-points): 1.9 min on 4 vCPUs (Intel Xeon).", "r²SCAN single point (16 atoms, 147 k-points): 44 s on 16 vCPUs (Intel Xeon).", "Together these used 27 vCPU-minutes."]}}